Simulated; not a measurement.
{"formula": "Sr2YSbO6", "space_group": "Fm-3m", "property": "phonon spectrum", "method": {"name": "harmonic phonons by finite displacements in r²SCAN", "program": "Our DFT code for the forces and phonopy 4.13 for the interpolation, with our own scripts for the force constants and sums", "known_error": "In our tests of r²SCAN, 11 of 136 crystals with a measured structure had an imaginary mode, and in 7 crystals whose lowest mode was at 20i to 73i cm⁻¹, VASP's lay within 9 cm⁻¹ of it."}, "notes": ["The force constants are from frozen waves at 8 distinct wavevectors, on a superlattice that is at least 23 Å across.", "The LO–TO splitting is from Born charges and ε∞ found by perturbation theory in our DFT code with r²SCAN.", "The zone's boundary is listed only where a wave doubles the cell.", "The dispersion's lines are in the reciprocal axes of the conventional cell, and run from Γ up to the wave that doubles the primitive cell. At ζ = 0 the longitudinal modes have their shift for that direction.", "A negative frequency is an imaginary one.", "The values leave out spin–orbit coupling.", "The remaining notes are on the crystal's structure and ground state.", "A real form can lie above another if it is made at high pressure or temperature. DFT can also misrank two forms, as r²SCAN puts rutile above anatase, and hcp Co above bcc.", "The gap in r²SCAN is typically 20 to 30% too narrow, by our tests."], "caution": "Some of these results are doubtful; see the notes after them.", "structure": {"cell": {"a": 8.308}, "sites": [["Sr", "8c", 0.25, 0.25, 0.25], ["Y", "4a", 0, 0, 0], ["Sb", "4b", 0.5, 0.5, 0.5], ["O", "24e", 0.2632, 0, 0]], "relaxed_in": "r²SCAN", "starting_structure": "a calculated one from the Materials Project"}, "values": {"has_imaginary_modes": true, "most_imaginary_frequency_cm-1": -170, "most_imaginary_at": "Γ", "highest_frequency_cm-1": 819, "optical_frequencies_at_gamma_cm-1": [-170, -170, -170, 42, 42, 42, 74, 74, 74, 192, 192, 192, 243, 243, 243, 331, 331, 331, 378, 378, 378, 636, 636, 682, 682, 682, 819], "frequencies_at_zone_boundary_cm-1": {"X": [-159, 31, 31, 43, 43, 63, 102, 102, 146, 155, 165, 165, 213, 213, 221, 224, 238, 238, 310, 310, 372, 372, 400, 437, 638, 677, 680, 680, 770, 801], "L": [-96, -70, -70, 55, 55, 66, 66, 88, 89, 111, 111, 148, 198, 234, 236, 236, 251, 251, 338, 338, 344, 344, 400, 419, 622, 622, 689, 689, 798, 814]}, "dispersion_cm-1": {"(ζ, 0, 0)": {"ζ = 0": [-170, -170, -170, 0, 0, 0, 42, 42, 74, 74, 74, 140, 192, 192, 192, 243, 243, 297, 331, 331, 378, 378, 378, 412, 636, 636, 682, 682, 784, 819], "ζ = 1/2": [-164, -88, -88, 49, 49, 55, 55, 70, 88, 88, 115, 180, 209, 211, 211, 238, 238, 239, 325, 325, 374, 374, 389, 421, 637, 648, 681, 681, 780, 814], "ζ = 1": [-159, 31, 31, 43, 43, 63, 102, 102, 146, 155, 165, 165, 213, 213, 221, 224, 238, 238, 310, 310, 372, 372, 400, 437, 638, 677, 680, 680, 770, 801]}, "(ζ, ζ, 0)": {"ζ = 0": [-170, -170, -170, 0, 0, 0, 42, 42, 74, 74, 74, 140, 192, 192, 192, 243, 243, 297, 331, 331, 378, 378, 378, 412, 636, 636, 682, 682, 784, 819], "ζ = 1/2": [-99, -78, -71, 50, 56, 63, 76, 77, 98, 113, 115, 177, 182, 222, 227, 235, 244, 267, 324, 334, 350, 354, 410, 417, 622, 646, 680, 689, 793, 810], "ζ = 1": [-159, 31, 31, 43, 43, 63, 102, 102, 146, 155, 165, 165, 213, 213, 221, 224, 238, 238, 310, 310, 372, 372, 400, 437, 638, 677, 680, 680, 770, 801]}, "(ζ, ζ, ζ)": {"ζ = 0": [-170, -170, -170, 0, 0, 0, 42, 42, 74, 74, 74, 140, 192, 192, 192, 243, 243, 297, 331, 331, 378, 378, 378, 412, 636, 636, 682, 682, 784, 819], "ζ = 1/4": [-143, -129, -129, 42, 42, 65, 65, 70, 84, 84, 100, 141, 176, 216, 216, 248, 248, 276, 326, 326, 369, 369, 389, 416, 628, 628, 686, 686, 790, 817], "ζ = 1/2": [-96, -70, -70, 55, 55, 66, 66, 88, 89, 111, 111, 148, 198, 234, 236, 236, 251, 251, 338, 338, 344, 344, 400, 419, 622, 622, 689, 689, 798, 814]}}, "density_of_states": {"bin_width_cm-1": 50, "percent_of_modes": [5, 15, 9, 6, 14, 3, 8, 6, 6, 0, 0, 0, 5, 8, 0, 4, 3], "percent_imaginary": 8.0}, "mean_frequency_cm-1": null, "zero_point_energy_meV_per_atom": null, "vibrational_entropy_J_per_K_mol_atoms": null, "isochoric_heat_capacity_J_per_K_mol_atoms": null}, "ground_state": {"method": "r²SCAN", "program": "our DFT code", "energy_above_hull_meV_per_atom": 48, "magnetic_order": "none"}, "notes_on_the_results": {"notes": ["There are imaginary modes at 8 of the 8 wavevectors that were calculated. The lowest calculated mode is 170i cm⁻¹ at Γ. It has 100% of its kinetic energy on O. O moves furthest. So the crystal would distort at 0 K, unless zero-point motion prevents it. Heat can make such a structure stable, which harmonic phonons can't show.", "The optical frequencies at Γ are without the shift of the longitudinal modes, which takes none above the highest.", "The sums over the modes don't count as values, since they need every mode to be real. With every imaginary mode, which is 8.0% of all, taken as a real one of the same size, the sums over the zone give a mean frequency of 296 cm⁻¹, a zero-point energy of 55.1 meV per atom, and at 298 K an entropy of 27.8 and a heat capacity of 20.2 J/(K·mol of atoms). The lowest gap in the spectrum runs from 297 to 310 cm⁻¹.", "The remaining notes are on the crystal's structure and ground state.", "The crystal lies 48 meV per atom above another structure of this formula, one from the Materials Project in space group P2_1/c."]}, "run_times": {"this_property": ["Our DFT code, r²SCAN single point, 18 runs: from 5 s (10 atoms, 4×4×4 k-mesh) to 81 s (40 atoms, 16 k-points) on 4 vCPUs, summing to 7.9 min.", "Our DFT code, r²SCAN single point, 20 runs (40 atoms, 16 k-points): 11 to 73 s each on 16 vCPUs, summing to 8.9 min.", "Our DFT code, r²SCAN DFPT permittivity and Born charges with their ground state (10 atoms, 4×4×4 k-mesh, further k-points of its own for the field's response): 11 s on 4 vCPUs (Intel Xeon 6975P-C).", "phonopy, phonon spectrum and thermal properties from given force constants (10 atoms): 4 s on 4 vCPUs (AMD EPYC).", "phonopy, phonon density of states from given force constants (10 atoms): 4 s on 4 vCPUs (AMD EPYC).", "phonopy, phonon dispersion from given force constants (10 atoms): 3 s on 4 vCPUs (AMD EPYC).", "Together these used 2.9 vCPU-hours."]}}